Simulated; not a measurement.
{"formula": "Cu3(AsO4)2", "space_group": "P2_1/c", "property": "magnetic ground state among collinear orders", "method": {"name": "r²SCAN+U (U = 3 eV on Cu)", "program": "dft", "known_error": "It can choose the wrong order, or give one to a crystal that really has none, and on three antiferromagnets of divalent Cu in our tests, r²SCAN with a U made the strongest coupling 1.3 to 1.9 times the measured one. Its competing phases and elements may have used any of our builds. Put on one zero, their energies agreed within 0.13 meV per atom in nine of ten, but about one magnetic run in fifty ended in another state."}, "notes": ["The moments are spins alone, and a site's is that within a sphere whose radius is about 0.4 of its atom's shortest bond.", "A label such as Cu1 counts that element's sites, in the structure's order.", "A crystal with this formula and space group has been made, but this one began from another, predicted structure, and needn't have the same arrangement of atoms.", "In our tests on ten oxides and oxychlorides of divalent Cu, the gap in r²SCAN with a U missed measured ones by 0.4 eV on average, and was from 1.0 too narrow to 0.4 too wide."], "caution": "Some of these results are doubtful; see the notes after them.", "values": {"magnetic_order": "ferrimagnetic", "kind_of_order_is_decided_in_this_method": false, "net_moment_μB_per_formula_unit": 1.0, "magnetisation_T": 0.08, "site_moments_μB": {"Cu1": 0.73, "Cu2": [0.73, -0.73], "O1": [0.09, 0.01], "O2": [0.09, 0.02], "O3": [0.07, -0.07], "O4": [0.06, -0.06]}, "list_of_orders": [{"order": "the ground state's order (spins opposed in half of the Cu1–Cu2 pairs at 2.87 Å, half at 3.12 Å, none of the Cu2–Cu2 pairs at 3.20 Å and none of the Cu1–Cu1 pairs at 5.06 Å)", "energy_meV_per_magnetic_atom": -9.7}, {"order": "spins opposed in half of the Cu1–Cu2 pairs at 2.87 Å, half at 3.12 Å, none of the Cu2–Cu2 pairs at 3.20 Å and all of the Cu1–Cu1 pairs at 5.06 Å", "energy_meV_per_magnetic_atom": -9.4}, {"order": "spins opposed in half of the Cu1–Cu2 pairs at 2.87 Å, none at 3.12 Å, half of the Cu2–Cu2 pairs at 3.20 Å and half of the Cu1–Cu1 pairs at 5.06 Å", "energy_meV_per_magnetic_atom": -7.7}, {"order": "spins opposed in all of the Cu1–Cu2 pairs at 2.87 Å, all at 3.12 Å, none of the Cu2–Cu2 pairs at 3.20 Å and none of the Cu1–Cu1 pairs at 5.06 Å", "energy_meV_per_magnetic_atom": -7.7}, {"order": "parallel spins", "energy_meV_per_magnetic_atom": 0}]}, "structure": {"cell": {"a": 6.207, "b": 7.848, "c": 6.39, "beta": 110.57}, "sites": [["Cu", "2a", 0, 0, 0], ["Cu", "4e", 0.2705, 0.2388, 0.3941], ["As", "4e", 0.2562, 0.6153, 0.1439], ["O", "4e", 0.0264, 0.7446, 0.5532], ["O", "4e", 0.2314, 0.0084, 0.8552], ["O", "4e", 0.2487, 0.5034, 0.9189], ["O", "4e", 0.4994, 0.2291, 0.2525]], "relaxed_in": "r²SCAN+U (U = 3 eV on Cu)", "starting_structure": "a calculated one from the Alexandria database"}, "ground_state": {"method": "r²SCAN+U", "program": "dft", "energy_above_hull_meV_per_atom": 18}, "notes_on_the_results": {"notes": ["By their coarse meshes of k-points, the list's energies can be several meV off.", "The crystal lies 18 meV per atom above another structure of this formula, a measured one (COD 9000987) in space group P2_1/c too but with its atoms arranged differently.", "The magnetic order is undecided, since the lowest states are too close to rank with confidence. One of them has opposed spins and no net moment, and the values are for another. Spins are opposed in half of the Cu1–Cu2 pairs at 2.88 Å and in half at 3.12 Å.", "This is the lowest state found from 20 collinear starts. The list's distances and energies, per Cu, are from rougher runs with fewer k-points, on the structure relaxed from parallel spins. With the two compared states relaxed and with the full k-points, this state lies 10.0 meV per Cu below parallel spins. The gap depends on the order: in r²SCAN+U and on the same k-points, another state, with opposed spins and no net moment, has a gap that is 0.06 eV wider. The list leaves out further states, from −7.5 up.", "The electrons with a U may settle in several states, and this is the lowest that a search found in this cell."]}}